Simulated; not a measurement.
{"formula": "LiAsF6", "space_group": "R-3", "property": "point defect", "of": {"defect": "interstitial F"}, "method": {"name": "HSE06 supercell at one k-point, with the atoms held where r²SCAN left them after a search in PBEsol, and corrected for its size", "program": "VASP 6.6.1, with our DFT code for the band gap and the permittivities, and pydefect 0.10.1 for the correction"}, "notes": ["Charges from +1 to −1 were calculated, in a supercell of 64 atoms whose images lie 9.9 Å apart. There, at one mean-value k-point, away from Γ, VASP relaxed nine defect structures with PBEsol, and then, with r²SCAN, the best at each charge that the defect held. A relaxation stops, often at its first step in the second functional, once it is predicted to gain under 4 meV more in the first or 8 meV in the second, and that gain is counted. One that runs out of steps may have up to 50 meV left. The size correction (after Kumagai and Oba) uses a static permittivity of 4.9 to 5.4 by axis.", "Each charge's spin was chosen at a k-point that splits degenerate levels, and in PBEsol unless another came close there, so a higher one may be the true one. Only its likeliest places were calculated, so a lower one may have been missed. Only the nearest neighbours are listed, so longer bonds may be left out.", "The remaining notes are on the crystal's structure and ground state.", "The gap of a halide in r²SCAN is typically 25 to 35% too narrow, by our tests."], "caution": "Some of these results are doubtful; see the notes after them.", "values": {"host_band_gap_eV": 8.38, "stable_charges": [1, 0, -1], "transition_levels": [{"charges": "+1/0", "above_valence_band_eV": 1.21, "below_conduction_band_eV": 7.17}, {"charges": "0/-1", "above_valence_band_eV": 4.82, "below_conduction_band_eV": 3.55}]}, "structure": {"cell": {"a": 4.943, "c": 13.069}, "sites": [["Li", "3a", 0, 0, 0], ["As", "3b", 0, 0, 0.5], ["F", "18f", 0.0289, 0.4009, 0.2435]], "relaxed_in": "r²SCAN", "starting_structure": "a calculated one from the Materials Project"}, "ground_state": {"method": "r²SCAN", "program": "our DFT code", "energy_above_hull_meV_per_atom": 0, "magnetic_order": "none"}, "repeats": [{"of": "the study of a defect in HSE06", "report": ["Our DFT code repeated one HSE06 run for each charge that counts, on the structure that was picked from VASP's runs, with its own PAW files. Counting from the valence-band top, it has (+1/0) at 1.22 eV (1.21 eV); (0/−1) at 4.87 eV (4.82 eV). VASP's values are in brackets. The gap, the step from the supercell's k-point to the true valence-band top and the permittivity weren't repeated. Our DFT code's orbitals weren't examined, so VASP's runs decide which states count."], "run_times": {"this_calculation": ["Our DFT code, HSE06 single point, 4 runs (1 k-point): from 36 s (65 atoms, charged cell) to 69 s (65 atoms, spin-polarised) on 16 vCPUs (Intel Xeon), summing to 3.8 min.", "pydefect, finite-size charge corrections, 2 runs: 2 s each on 4 vCPUs (AMD EPYC).", "Our DFT code, r²SCAN single point with band energies (8 atoms, 6×6×6 k-mesh, bands at 26 k-points): 11 s on 4 vCPUs (Intel Xeon).", "Together these used 61 vCPU-minutes."]}}], "notes_on_the_results": {"notes": ["VASP then ran HSE06 on three of the defect's structures and on the perfect cell, with the atoms held. Those are the states that were stable in r²SCAN or might become so, and the hybrid hasn't tested any other charge. The valence-band top is the perfect cell's highest level, moved by r²SCAN's step from its k-point to the true top, and the gap of 8.4 eV is HSE06's by our DFT code.", "As the Fermi level rises through the gap, the defect's charge goes from +1 to 0, then −1. (+1/0) lies 1.21 eV above the valence-band top and 7.17 eV below the conduction-band bottom. (0/−1) lies 4.82 eV above the valence-band top and 3.55 eV below the conduction-band bottom.", "Counting from the valence-band top, the study from r²SCAN's energies, in the same gap, has (+1/0) at 1.57 eV; (0/−1) at 4.83 eV.", "At a charge of −1, it has 1 As at 1.86 Å, 1 Li at 1.91 Å and 2 F at 2.15 to 2.18 Å, and one F atom has moved 1.1 Å away from it. At a charge of 0, with one unpaired electron and 83% of the atoms' spin on one F, it has 2 F at 2.05 Å. At a charge of +1, it has 2 F at 1.68 to 1.73 Å.", "At a charge of +1, HSE06 leaves a force of 1.0 eV/Å, net of any in the perfect cell, on an atom, so that state might gain up to some tenths of an eV by relaxing.", "In the study in r²SCAN, the last hole at a charge of +1 is bound hardly more deeply, if at all, than one that traps itself in the perfect crystal, which gains 1.85 eV with its self-interaction avoided. So it may belong or pass to the host, and that charge may not be stable. HSE06 often makes so wide a gap too narrow, by a few tenths of an eV or, in the widest, by over 2 eV, so levels may lie further from one edge or both than is given, and one just inside the true gap may be missed."], "on_the_method": {"known_error": "This sort of defect wasn't checked systematically, but donors' levels deeper than 0.1 eV were 0.3 eV from measured ones on average, and anion vacancies' 0.5 eV."}}, "run_times": {"this_property": ["Our DFT code, r²SCAN single point (8 atoms, 100 k-points): 5 s on 4 vCPUs (Intel Xeon).", "Our DFT code, HSE06 single point with band energies (8 atoms, 4×4×4 k-mesh, bands at 2 k-points): 12 s on 16 vCPUs (Intel Xeon).", "Our DFT code, r²SCAN single point with band energies (8 atoms, 6×6×6 k-mesh, bands at 4 k-points): 7 s on 4 vCPUs (Intel Xeon).", "Our DFT code, r²SCAN DFPT Γ-point phonons, permittivity and Born charges with their ground state (8 atoms, 100 k-points, further k-points of its own for the field's response): 9 s on 16 vCPUs (AMD EPYC).", "pydefect, finite-size charge corrections, 11 runs: 2 to 3 s each on 4 vCPUs, summing to 31 s.", "Its runs, timed or not, include those on the perfect crystal, and the semilocal search for the defect's structures."]}}